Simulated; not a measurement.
{"formula": "Sr2AuSi", "space_group": "Amm2", "property": "Mössbauer parameters", "of": {"nucleus": "197Au"}, "method": {"name": "r²SCAN", "program": "dft", "known_error": "Those of linear gold(I) were 11 to 38% too small, and those of square-planar gold(III) up to 1.9 mm/s off, most of all where the measured one is near zero."}, "notes": ["Spin–orbit coupling is left out, which can move the gradients at and beside Au. In our tests it moved some heavy elements' by next to nothing, and Bi's in Bi₂Se₃ by over half.", "The line was fitted to shifts from −1.47 to +2.45 mm/s, so one outside that range may be further off."], "values": {"sites": {"Au": {"isomer_shift_mm_per_s": null, "quadrupole_splitting_mm_per_s": -4.51, "Vzz_1e21_V_per_m2": -42.4, "asymmetry": 0.06, "Vzz_axis": "along a"}}}, "structure": {"cell": {"a": 4.539, "b": 4.819, "c": 10.696}, "sites": [["Sr", "2a", 0, 0, 0], ["Sr", "2b", 0.5, 0, 0.2893], ["Au", "2a", 0, 0, 0.6961], ["Si", "2b", 0.5, 0, 0.595]], "relaxed_in": "r²SCAN", "starting_structure": "a calculated one from the Alexandria database"}, "ground_state": {"method": "r²SCAN", "program": "dft", "energy_above_hull_meV_per_atom": 73, "magnetic_order": "none"}, "notes_on_the_results": {"notes": ["The parameters are for atoms at rest. Velocities are for the γ ray of 77.3 keV. The splitting has the sign of eQVzz, for the ground level's tabulated quadrupole moment Q of +547 mb (Stone, IAEA, INDC(NDS)-0833, 2021).", "At Au the isomer shift comes out as +5.33 mm/s.", "By Löwdin's projections in the DFT code, Au's d orbitals hold 9.60 electrons, and dxy + dx²−y² − (dxz + dyz)/2 − dz² is +0.09, with z along the axis of Vzz. These counts move charge from anions to cations, so they compare only between sites with like neighbours, and to about 0.03 electron. A positive imbalance makes Vzz more positive, but uneven p orbitals, which aren't counted, often outweigh it.", "The isomer shift is against a source in Pt, from the density at the nucleus by a straight line that is fitted to the measured shifts of 12 sites. It misses those by nearly a fifth of their range, so the shift isn't given as a value."]}, "run_times": {"this_property": ["r²SCAN single point with electric field gradients (4 atoms, 9,216 k-points): 5.4 min on 4 vCPUs (Intel Xeon).", "r²SCAN single point with electric field gradients on a coarser k-mesh as a check (4 atoms, 3,600 k-points): 97 s on 4 vCPUs (Intel Xeon).", "r²SCAN single point (4 atoms, 2,000 k-points): 42 s on 4 vCPUs (Intel Xeon).", "Together these used 31 vCPU-minutes."]}}